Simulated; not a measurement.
{"formula": "Rb2PoBr6", "space_group": "I4/m", "property": "Bader charges", "method": {"name": "r²SCAN+rVV10, with Bader's analysis of the density", "program": "our DFT code", "known_error": "In our tests on over 100 crystals, our DFT code's and VASP's mean charges of an element differed by 0.01 e in the median, and by about 0.3 e at most, in perchlorates, where our DFT code's match a calculation with all the electrons."}, "notes": ["A Bader charge is not an oxidation state: in a salt it's usually smaller, and in an alloy it also counts how the atoms share the space.", "Our own script averages the atoms' charges, and gives any maximum of the density on a bond between two like atoms of a non-metal or metalloid to those atoms.", "The values leave out spin–orbit coupling.", "The remaining notes are on the crystal's structure and ground state.", "Nearly all the compounds of Po from which the hull is built are copies of like elements' compounds, so a missing competing phase is likelier than usual.", "Without spin–orbit coupling, the gap in r²SCAN+rVV10 of a compound of Pb, Bi or Po can be far wider than the real one, as it is in PbTe and Bi₂Te₃.", "With spin–orbit coupling a gap in r²SCAN+rVV10 is usually too narrow, so it needn't be nearer the real one than the gap without."], "structure": {"cell": {"a": 7.51, "c": 11.175}, "sites": [["Rb", "4d", 0, 0.5, 0.25], ["Po", "2a", 0, 0, 0], ["Br", "4e", 0, 0, 0.2481], ["Br", "8h", 0.2118, 0.3008, 0]], "relaxed_in": "r²SCAN+rVV10", "starting_structure": "a calculated one, made by putting other elements into a structure from the Materials Project or the Crystallography Open Database, with its cell estimated from like compounds, by learned potentials and a fit to DFT's volumes"}, "values": {"mean_charges_e": {"Rb": 0.87, "Po": 1.64, "Br": -0.56}, "mean_basin_volumes_Å3": {"Rb": 29.9, "Po": 20.5, "Br": 39.1}}, "ground_state": {"method": "r²SCAN+rVV10", "program": "our DFT code", "energy_above_hull_meV_per_atom": 0, "magnetic_order": "none"}, "run_times": {"this_property": ["Our DFT code, r²SCAN+rVV10 single point with Bader charges (9 atoms, 5×5×5 k-mesh): 27 s on 4 vCPUs (Intel Xeon)."]}}